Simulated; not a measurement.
{"formula": "Au2Ge", "space_group": "Pbcn", "property": "vacancy", "of": {"defect": "Ge vacancy", "charge": 0}, "method": {"name": "r²SCAN supercell, relaxed in a fixed cell", "program": "dft", "known_error": "In 25 pure metals the vacancy's energy was 0.3 eV from the measured one on average and up to 1.1 eV off; no alloy or metallic compound was checked, and of magnetic compounds only two oxides, whose O vacancies were 0.3 and 0.9 eV too high."}, "notes": ["The values leave out spin–orbit coupling."], "caution": "The crystal's structure or ground state is in some doubt; see the notes after the results.", "values": {"formation_energy_with_its_atom_put_in_its_element_eV": null, "element_as": null, "change_of_net_moment_muB": null}, "structure": {"cell": {"a": 5.73, "b": 6.985, "c": 11.327}, "sites": [["Au", "4a", 0, 0, 0], ["Au", "4c", 0, 0.0548, 0.25], ["Au", "8d", 0.0609, 0.3388, 0.6315], ["Ge", "8d", 0.1315, 0.3298, 0.3923]], "relaxed_in": "r²SCAN", "starting_structure": "a guess, made by putting other elements into another crystal's structure, and relaxing or resizing it with learned potentials"}, "ground_state": {"method": "r²SCAN", "program": "dft", "energy_above_hull_meV_per_atom": 129, "magnetic_order": "none"}, "notes_on_the_results": {"notes": ["Its energy isn't settled. Of the 71 atoms over 5.1 Å away, it moves 58 by more than the 0.5 Å that is allowed. The largest such move is Au's 2.20 Å, so the supercell may be too small for it, or the crystal unstable. The crystal itself has a lower form, into which the defect lets it relax. With the atom put back, the supercell of 96 atoms relaxes to 21 meV per atom under the crystal, or 2.03 eV in all. There Au has moved furthest, by 2.68 Å, and to within 0.1 Å the space group is P1. In a supercell of 96 atoms that repeats every 13.3 Å, the calculation gave −0.38 eV for the vacancy, against Ge (space group Fd-3m). The vacancy is set against the supercell relaxed without it, which lies 2.03 eV under the undistorted crystal. A lone vacancy's energy in this crystal may be very different, so nothing here counts as a value. A learned potential (PET-OMat) gave DFT its first guess.", "The remaining notes are on the crystal's structure and ground state.", "The crystal's relaxation moved far from the starting structure."]}, "run_times": {"this_property": ["The learned potential PET-OMat, relaxations of a supercell with a vacancy (95 atoms, 1 defect position): 3.0 min on 16 vCPUs (Intel Xeon).", "r²SCAN relaxation in a fixed cell, 4 runs (2×2×2 k-mesh): from 6.3 min (95 atoms, 12 steps) to 20 min (95 atoms, 26 steps) on 16 vCPUs (Intel Xeon), summing to 59 min.", "r²SCAN single point, 5 runs: from 47 s (24 atoms, 420 k-points) to 22 min (95 atoms, 105 k-points) on 16 vCPUs (Intel Xeon), summing to 54 min.", "r²SCAN single point (24 atoms, 32 k-points): 30 s on 4 vCPUs (Intel Xeon).", "Together these used 31 vCPU-hours.", "Its runs, timed or not, include those on the perfect crystal, but not any shared ones behind its element's energy."]}}